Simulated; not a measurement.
{"formula": "C", "space_group": "Fd-3m", "property": "the optical frequencies, with the atoms that move in each", "method": {"name": "lattice dynamics at Γ, starting from the crystal as relaxed in r²SCAN0", "program": "our DFT code", "run_in": "r²SCAN0", "as_run": ["Our DFT code calculated the vibrations at Γ by perturbation theory in r²SCAN0, for the relaxed crystal."], "in_general": "The harmonic frequencies at the zone centre of the primitive cell are calculated in the ground state's own method and magnetic order, for a metal or an insulator. They leave out the longitudinal shift, anharmonicity and the rest of the zone, so they can't show that a crystal is stable. Against 15 or more crystals' measurements, r²SCAN's and HSE06's highest frequency was typically 2 or 3% off, more if soft. Our DFT code gives the force constants, or VASP the forces on displaced atoms, from which our own scripts take them. The scripts impose the crystal's symmetry and the acoustic sum rule, and find the modes."}, "notes": ["Our DFT code calculated the vibrations at Γ by perturbation theory in r²SCAN0, for the relaxed crystal."], "structure": {"origin_choice": 2, "cell": {"a": 3.54}, "sites": [["C", "8a", 0.125, 0.125, 0.125]], "relaxed_in": "r²SCAN0", "starting_structure": "a measured one from the Crystallography Open Database"}, "values": {"lowest_optical_vibration_at_Γ_in_cm⁻¹": 1390, "highest_vibration_at_Γ_without_the_longitudinal_shift_in_cm⁻¹": 1390}, "notes_on_the_results": {"notes": ["Optical vibrations at Γ in cm⁻¹: 1390 (×3).", "The root mean square of all the frequencies at Γ, with the three acoustic ones as zero, is 983 cm⁻¹."]}, "run_times": {"this_calculation": ["Our DFT code, r²SCAN0 DFPT Γ-point phonons with their ground state (2 atoms, 9×9×9 k-mesh): 18 s on 16 vCPUs (Intel Xeon)."]}}